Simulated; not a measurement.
{"formula": "PdAl6Si2", "space_group": "P-62m", "property": "optical response and colour of a metal", "method": {"name": "r²SCAN", "program": "dft", "known_error": "In our tests on 21 metals, its reflectance near 633 nm missed the measured one by 4 percentage points in the median, but by 19 to 28 in copper, TiN and AuAl₂, and in an earlier test by 38 in VN."}, "notes": ["The spectrum is that of independent particles, without local fields or spin–orbit coupling. The free electrons' damping isn't calculated, but taken as 0.1 eV. The transitions between bands are smeared by 0.1 eV, and their lifetimes, which would smooth peaks and dips, are left out.", "A reflectance is a flat surface's at normal incidence, and the colour is that of its mirror reflection in daylight. They and ε are means over polarisations. The film is free-standing and has that mean ε, and the sunlight is AM1.5G. The sphere is far smaller than the wavelength, and a value for a range is a mean over photon energy.", "The lowest plasmon is taken as the first energy at which ε₁ rises through zero with an ε₂ under 2, or under 5 if that zero is sharp. The strongest peak of energy loss can lie far higher. Over 8 eV ε₁ often grazes zero, so the plasmon can be many eV wide, and another zero could have counted. Its energy hasn't been tested against measurement."], "structure": {"cell": {"a": 6.64, "c": 3.77}, "sites": [["Pd", "1a", 0, 0, 0], ["Al", "3f", 0.3935, 0, 0], ["Al", "3g", 0.741, 0, 0.5], ["Si", "2d", "1/3", "2/3", 0.5]], "relaxed_in": "r²SCAN", "starting_structure": "a calculated one from the Alexandria database"}, "values": {"unscreened_plasma_energy_of_free_electrons_eV": 5.78, "least_unscreened_plasma_energy_over_polarisations_eV": 4.78, "polarisation_of_plasmon_and_onset": "along c", "lowest_plasmon_eV": 17.3, "interband_onset_eV": null, "reflectance_percent": {"450 nm": 73, "550 nm": 71, "633 nm": 69, "650 nm": 70}, "permittivity_at_633_nm": {"ε1": -5.8, "ε2": 53}, "interband_ε2": {"0.5 eV": 58, "0.75 eV": 50, "1 eV": 40, "1.25 eV": 38, "1.5 eV": 44, "2 eV": 51, "3 eV": 24, "5 eV": 4.6}, "plasmonic_quality_−ε1/ε2_at_633_nm": 0.11, "colour_CIELAB": {"L*": 87, "a*": -1, "b*": -2, "C*": 2}, "sunlight_absorbed_by_an_opaque_piece_percent": 30, "daylight_through_a_10_nm_film_percent": 7, "width_of_hyperbolic_range_eV": 0.0, "absorption_of_a_small_sphere_in_water_um2_per_um3": {"400 to 700 nm": 6.3, "700 to 1350 nm": 2.8}, "mean_interband_ε2_from_800_to_2500_nm": 44}, "ground_state": {"method": "r²SCAN", "program": "dft", "energy_above_hull_meV_per_atom": 92, "magnetic_order": "none"}, "notes_on_the_results": {"notes": ["The free electrons' plasma energy is 5.78 eV (4.8 across c and 7.4 along c). The plasmon is given for light polarised along c, where the crystal conducts best. With the transitions between bands, the lowest plasmon lies at 17.30 eV, where that polarisation's ε₁ rises through zero and ε₂, with the free electrons' part, is 0.21.", "Up to 8 eV, the mean ε₂ of the transitions between bands has a local peak of 59 at 1.8 eV. For light polarised along c, the ε₂ of the transitions between bands is already over 1 at 0.3 eV, the lowest energy that is looked at, so no onset is given. A clear window, in which it stays under 1 just above the plasmon, is looked for only where the plasmon lies under 5 eV.", "At 633 nm, depending on the polarisation, it reflects 71% across c and 66% along c, a contrast of 6 points by the unrounded values.", "The absorption of a small sphere of it in water has no strong, clear peak between 0.5 and 5 eV, but rises to 48 μm² per μm³ by 5 eV. The sphere's plasmon needs ε₁ near −3.5 and a small ε₂.", "From 0.72 eV to 1.88 eV, ε₁ is negative for one polarisation and positive for another. But to count as hyperbolic it has to be larger in size than ε₂ in both, and no such range is 0.05 eV wide. Within that stretch it comes nearest at 1.30 eV, where ε is 23 + 45i across c and −16 + 33i along c."]}, "run_times": {"this_property": ["r²SCAN single point with independent-particle optics (9 atoms, 588 k-points, 73 bands, k·p interpolation between the k-points): 53 s on 4 vCPUs (AMD EPYC)."]}}